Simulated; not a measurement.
{"series": "Capture at the (+7/+6) level of N on an anion's site, in several hosts", "what_changes": "the host", "about": "These values are gathered from the members' own records, and the series may have further members that aren't given here. A pair of members is compared in the methods that have both. The methods disagree on it if two put it in opposite orders, each by more than any stated margin, and it's otherwise too close to tell if one is within that margin. Signs are counted likewise. A percentage is null where the mean size is within the margin. Agreement between methods doesn't show that they're right.", "quantities": [{"quantity": "the level above the valence band, in eV", "methods_and_checks": ["DFT, in supercells of 120 to 224 sites, with the screened hybrid HSE06, r²SCAN with 1/ε∞ of exact exchange (DD-r²SCAN), the middle-range hybrid HISS and plain r²SCAN. Each has its own band edges and its own curves, along the line between the two charges' minima. A small v is a vacancy. HSE06's levels passed their lab check, missing 55 measured ones, mostly in Si, Ge and GaN, by 0.13 eV on average (10% of the gap), while HISS's and r²SCAN's failed it. HSE06's differences within a host missed by 0.14 eV, nearly their own mean size, its only three in oxides were about 0.4 eV too shallow, and no gate oxide or silicon nitride was checked."], "members": [{"member": "N_O in anatase TiO₂", "note": "+6 is never the stable charge. Its own record has further notes. In N_O(+7), N has left its site. In N_O(+6), N has left its site. The search for starts, in HSE06 or r²SCAN, met a state well under its own lowest N_O(+7), at this charge or another, in which the host had rearranged further or another defect had formed. That state wasn't taken as a start.", "HSE06": 1.96, "DD-r²SCAN": 1.95, "HISS": 2.33}, {"member": "N_O in polar orthorhombic HfO₂", "note": "It lies on site 2 of O's 2 kinds (4 Hf at a mean 2.18 Å in the crystal). +6 is never the stable charge. Its own record has further notes. At charges of +5 and above the search for structures is much less sure in this polar host. In N_O(+7), N has left its site. In N_O(+6), N has left its site.", "HSE06": 1.36, "DD-r²SCAN": 1.6, "HISS": 1.88, "r²SCAN": 0.4}], "agreement": {"margin": 0.03, "all methods": {"on_each_member's_sign": {"agree": 2, "disagree": 0}, "on_each_pair's_order": {"agree": 1, "disagree": 0}}, "DD-r²SCAN against HSE06": {"on_each_member's_sign": {"agree": 2, "disagree": 0}, "on_each_pair's_order": {"agree": 1, "disagree": 0}, "mean_difference": 0.115, "mean_absolute_difference_as_percent_of_the_mean_size": 7.5, "mean_absolute_difference_in_changes_between_members_as_percent_of_their_mean_size": 41.7}, "HISS against HSE06": {"on_each_member's_sign": {"agree": 2, "disagree": 0}, "on_each_pair's_order": {"agree": 1, "disagree": 0}, "mean_difference": 0.445, "mean_absolute_difference_as_percent_of_the_mean_size": 26.8, "mean_absolute_difference_in_changes_between_members_as_percent_of_their_mean_size": 25.0}}}, {"quantity": "the mean of the two charges' relaxation energies, in eV", "methods_and_checks": ["DFT, in supercells of 120 to 224 sites, with the screened hybrid HSE06, r²SCAN with 1/ε∞ of exact exchange (DD-r²SCAN), the middle-range hybrid HISS and plain r²SCAN. Each has its own band edges and its own curves, along the line between the two charges' minima. A small v is a vacancy. These missed their lab check: 20 in HSE06, mostly in GaN, were too large by 0.17 eV on average (53% of their mean), as an offset and not a factor, though changes within a host were good to 28%."], "members": [{"member": "N_O in anatase TiO₂", "note": "+6 is never the stable charge. Its own record has further notes. In N_O(+7), N has left its site. In N_O(+6), N has left its site. HSE06's rests on an extended curve.", "HSE06": 1.87, "DD-r²SCAN": 1.83, "HISS": 1.96}, {"member": "N_O in polar orthorhombic HfO₂", "note": "It lies on site 2 of O's 2 kinds (4 Hf at a mean 2.18 Å in the crystal). +6 is never the stable charge. Its own record has further notes. At charges of +5 and above the search for structures is much less sure in this polar host. In N_O(+7), N has left its site. In N_O(+6), N has left its site. r²SCAN's rests on an extended curve. In r²SCAN the relaxation energy of N_O(+7) is from a calculated point that the curves leave out, where the carrier has partly spread.", "HSE06": 3.23, "DD-r²SCAN": 3.39, "HISS": 3.62}]}, {"quantity": "the classical barrier to capturing an electron, in eV, where the level is in the gap and the curves give one under 2.5", "methods_and_checks": ["DFT, in supercells of 120 to 224 sites, with the screened hybrid HSE06, r²SCAN with 1/ε∞ of exact exchange (DD-r²SCAN), the middle-range hybrid HISS and plain r²SCAN. Each has its own band edges and its own curves, along the line between the two charges' minima. A small v is a vacancy. These missed their lab check: half of 16 in HSE06 were 0.12 to 2.3 eV where the measured activation energy is under 0.09, so a high one doesn't show that the real capture is slow."], "members": [{"member": "N_O in anatase TiO₂", "note": "+6 is never the stable charge. Its own record has further notes. In N_O(+7), N has left its site. In N_O(+6), N has left its site. HSE06's and DD-r²SCAN's rest on an extended curve.", "HSE06": 0.0, "DD-r²SCAN": 0.05, "HISS": 0.07}, {"member": "N_O in polar orthorhombic HfO₂", "note": "It lies on site 2 of O's 2 kinds (4 Hf at a mean 2.18 Å in the crystal). +6 is never the stable charge. Its own record has further notes. At charges of +5 and above the search for structures is much less sure in this polar host. In N_O(+7), N has left its site. In N_O(+6), N has left its site. HSE06's, DD-r²SCAN's, HISS's and r²SCAN's rest on an extended curve.", "HSE06": 0.0, "DD-r²SCAN": 0.01, "HISS": 0.0, "r²SCAN": 0.0}], "agreement": {"margin": 0.03, "all methods": {"on_each_member's_sign": {"agree": 0, "disagree": 0, "too_close_to_tell": 2}, "on_each_pair's_order": {"agree": 0, "disagree": 0, "too_close_to_tell": 1}}, "DD-r²SCAN against HSE06": {"on_each_member's_sign": {"agree": 0, "disagree": 0, "too_close_to_tell": 2}, "on_each_pair's_order": {"agree": 0, "disagree": 0, "too_close_to_tell": 1}, "mean_difference": 0.03, "mean_absolute_difference_as_percent_of_the_mean_size": null, "mean_absolute_difference_in_changes_between_members_as_percent_of_their_mean_size": null}, "HISS against HSE06": {"on_each_member's_sign": {"agree": 0, "disagree": 0, "too_close_to_tell": 2}, "on_each_pair's_order": {"agree": 0, "disagree": 0, "too_close_to_tell": 1}, "mean_difference": 0.035, "mean_absolute_difference_as_percent_of_the_mean_size": null, "mean_absolute_difference_in_changes_between_members_as_percent_of_their_mean_size": null}}}, {"quantity": "the classical barrier to capturing a hole, in eV, where the level is in the gap and the curves give one under 2.5", "methods_and_checks": ["DFT, in supercells of 120 to 224 sites, with the screened hybrid HSE06, r²SCAN with 1/ε∞ of exact exchange (DD-r²SCAN), the middle-range hybrid HISS and plain r²SCAN. Each has its own band edges and its own curves, along the line between the two charges' minima. A small v is a vacancy. These missed their lab check: half of 16 in HSE06 were 0.12 to 2.3 eV where the measured activation energy is under 0.09, so a high one doesn't show that the real capture is slow."], "members": [{"member": "N_O in anatase TiO₂", "note": "+6 is never the stable charge. Its own record has further notes. In N_O(+7), N has left its site. In N_O(+6), N has left its site.", "HSE06": 0.0, "DD-r²SCAN": 0.0, "HISS": 0.01}, {"member": "N_O in polar orthorhombic HfO₂", "note": "It lies on site 2 of O's 2 kinds (4 Hf at a mean 2.18 Å in the crystal). +6 is never the stable charge. Its own record has further notes. At charges of +5 and above the search for structures is much less sure in this polar host. In N_O(+7), N has left its site. In N_O(+6), N has left its site."}]}]}